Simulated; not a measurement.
{"material": "amorphous Si₆₂Ca₃₈ oxynitride with 9% N", "family": "silicate glasses and oxynitrides", "design": {"base": "Si", "second": "Ca", "second_percent": 38, "third": null, "third_percent": 0, "fourth": null, "fourth_percent": 0, "nitrogen": 9}, "nominal_atomic_percent": {"Ca": 14.9, "N": 5.47, "O": 55.32, "Si": 24.31}, "method": "One cell of this glass, which learned potentials quenched from the melt and DFT then relaxed. One cell's values scatter about the glass's. Springs kept the hot anions from pairing. So fast a quench leaves more disorder than a real glass has, and the composition may really crystallise or unmix. VASP then calculated the cells in r²SCAN+rVV10 at one k-point, without spin. A cell counts as relaxed if no force is over 0.15 eV/Å. A learned potential proposes how the ions follow a strain or a field, and directions in which it slides are pinned. That can leave one cell's modulus a fifth too high. The moduli are Voigt's averages, an upper bound. Neighbours are counted within 1.32 times the cation's usual distance to its three nearest anions, and their means are over the cations. The mean bond length averages each kind of bond's median. The formation energy is from the elements' crystals and molecules, whose runs had their own cutoff and k-meshes, with no correction. The electrons' responses are plain r²SCAN's. The spectrum is of independent electrons on a finer mesh, with the empty bands raised by HSE06's shift. Tauc's line is fitted where α is 30,000 to 200,000 per cm, and no gap is given where it ends well below the cells' lowest transitions. The index is at 633 nm, from ε∞ in a finite field, with that spectrum's dispersion.", "check_against_measurements": {"summary": "Against measurements on dense films and bulk glasses of oxides and oxynitrides, this method's mean error, and its root-mean-square error in a change, were: density 1% low and 5% (45 cases); Young's modulus 18% low and 21% (29 cases); index 1% high and 3% (34 cases); dielectric constant κ 3% low and 37% (76 cases); Tauc gap 13% low and 23% (31 cases, and 1 with no value). Over amorphous materials of all sorts, they were 1% high and 2% for 50 bond lengths, and 1% high and 13% for 53 coordination numbers. No formation energy or thermal conductivity was compared.", "properties": {"density": {"bar": "met", "least_change_taken_as_resolved": "12%"}, "Young's modulus": {"bar": "missed, with an error in a change of 21% (23% among films), against a bar of 11% and 64% for predicting no change", "least_change_taken_as_resolved": "26%"}, "refractive index": {"bar": "missed, with an error in a change of 4.1% among films, against a bar of 3.5% and 19% for predicting no change", "least_change_taken_as_resolved": "7%"}, "dielectric constant κ": {"bar": "missed, with an error in a change of 37% (45% among films), against a bar of 15% and 90% for predicting no change", "least_change_taken_as_resolved": "45%"}, "Tauc gap": {"bar": "missed, with an error in a change of 23%, against a bar of 9% and 39% for predicting no change", "least_change_taken_as_resolved": "26%"}, "mean bond length": {"bar": "missed, with an error in a change of 2.7% among films, against a bar of 2% and 22% for predicting no change", "least_change_taken_as_resolved": "4%"}, "mean coordination number": {"bar": "missed, with an error in a change of 13% (15% among films), against a bar of 10% and 69% for predicting no change", "least_change_taken_as_resolved": "17%"}}}, "atoms_in_the_cell": {"Ca": 15, "N": 6, "O": 56, "Si": 25}, "density_g_per_cm3": 2.759, "youngs_modulus_gpa": 91.667, "mean_coordination": 4.725, "mean_bond_length_angstrom": 2.008, "formation_energy_ev_per_atom": -2.966, "bulk_modulus_gpa": 70.157, "shear_modulus_gpa": 35.745, "failures": [], "structure_from_the_learned_potential": {"cubic_cell_side_angstrom": 11.151, "positions_angstrom": {"Ca": [[5.441, 6.342, 0.878], [3.304, 5.315, 5.733], [5.818, 10.623, 8.066], [6.519, 10.97, 4.141], [0.294, 3.428, 8.672], [7.868, 4.813, 9.804], [9.052, 0.827, 9.394], [8.139, 7.904, 7.74], [2.591, 1.209, 4.498], [3.958, 9.445, 2.478], [2.345, 6.903, 10.549], [1.279, 0.558, 1.459], [9.381, 9.997, 1.026], [10.408, 0.501, 4.702], [5.042, 7.187, 8.328]], "N": [[9.237, 5.365, 4.97], [3.126, 2.18, 1.452], [10.554, 3.613, 1.602], [3.816, 2.888, 9.831], [7.358, 8.476, 0.966], [7.866, 3.308, 6.222]], "O": [[0.012, 5.547, 10.604], [0.386, 6.714, 5.59], [3.312, 5.524, 8.722], [4.294, 1.245, 7.636], [6.589, 8.933, 9.427], [5.913, 1.515, 5.794], [0.972, 10.277, 8.427], [5.068, 9.701, 0.33], [1.891, 1.522, 8.615], [6.963, 7.046, 4.94], [3.637, 4.801, 0.129], [1.162, 7.909, 2.841], [7.808, 0.192, 2.338], [10.365, 1.024, 0.406], [5.484, 3.557, 7.488], [9.697, 3.197, 10.135], [5.737, 1.546, 1.105], [3.326, 7.338, 1.476], [0.358, 7.933, 9.729], [3.933, 0.047, 9.692], [10.815, 10.189, 2.685], [2.117, 10.367, 3.388], [5.696, 4.632, 5.262], [6.335, 8.919, 6.701], [3.62, 8.527, 9.632], [4.55, 7.152, 6.142], [7.047, 5.724, 7.504], [9.235, 7.997, 5.324], [8.118, 2.284, 0.682], [1.179, 0.576, 6.123], [3.493, 2.911, 5.761], [9.836, 7.544, 0.605], [8.302, 0.61, 5.464], [0.129, 4.39, 6.732], [9.683, 9.786, 9.519], [7.78, 5.796, 0.636], [8.696, 7.071, 2.872], [0.342, 9.291, 4.999], [1.415, 3.53, 11.007], [4.516, 0.545, 3.192], [0.449, 4.478, 4.075], [7.463, 3.876, 3.537], [5.617, 5.664, 2.814], [1.367, 5.629, 1.574], [2.81, 6.046, 3.827], [7.335, 10.999, 10.964], [7.387, 1.098, 7.936], [10.533, 8.515, 7.366], [2.483, 10.052, 0.474], [5.659, 5.281, 9.841], [5.337, 9.037, 4.237], [9.178, 6.623, 9.27], [10.613, 1.343, 7.953], [0.711, 1.861, 3.343], [5.023, 3.089, 3.18], [9.679, 2.769, 4.165]], "Si": [[5.707, 8.033, 5.437], [11.0, 3.207, 3.257], [7.506, 1.616, 6.418], [0.856, 9.382, 3.412], [10.782, 8.111, 5.809], [6.601, 4.46, 6.643], [6.633, 9.413, 10.982], [10.307, 6.93, 10.326], [9.732, 2.521, 0.466], [8.322, 7.148, 1.273], [8.465, 6.827, 4.44], [4.224, 4.583, 9.669], [5.906, 4.374, 3.619], [2.253, 6.691, 2.529], [4.743, 2.402, 6.563], [3.022, 3.239, 0.211], [3.656, 9.827, 10.59], [4.584, 1.842, 2.223], [0.493, 4.6, 0.72], [10.977, 9.211, 8.8], [7.228, 0.977, 1.086], [8.546, 3.812, 4.722], [3.464, 1.455, 9.018], [10.928, 5.188, 5.417], [0.849, 0.601, 7.674]]}}, "structure_relaxed_by_dft": {"cubic_cell_side_angstrom": 11.117, "positions_angstrom": {"Ca": [[5.443, 6.339, 0.872], [3.265, 5.295, 5.746], [5.791, 10.577, 8.045], [6.506, 10.908, 4.147], [0.29, 3.422, 8.646], [7.85, 4.801, 9.754], [9.009, 0.833, 9.368], [8.11, 7.877, 7.698], [2.589, 1.217, 4.471], [3.952, 9.42, 2.467], [2.336, 6.871, 10.519], [1.262, 0.545, 1.448], [9.35, 9.968, 1.011], [10.379, 0.498, 4.682], [5.03, 7.162, 8.304]], "N": [[9.219, 5.353, 4.963], [3.094, 2.158, 1.461], [10.516, 3.611, 1.598], [3.824, 2.864, 9.816], [7.331, 8.447, 0.978], [7.847, 3.304, 6.22]], "O": [[0.018, 5.533, 10.559], [0.399, 6.707, 5.586], [3.298, 5.491, 8.689], [4.279, 1.232, 7.603], [6.567, 8.89, 9.397], [5.897, 1.521, 5.761], [0.989, 10.253, 8.407], [5.046, 9.668, 0.333], [1.884, 1.533, 8.593], [6.943, 7.013, 4.929], [3.626, 4.783, 0.137], [1.17, 7.872, 2.845], [7.765, 0.188, 2.339], [10.327, 1.027, 0.406], [5.461, 3.545, 7.477], [9.66, 3.202, 10.103], [5.703, 1.556, 1.078], [3.33, 7.316, 1.467], [0.369, 7.914, 9.697], [3.912, 0.031, 9.656], [10.779, 10.149, 2.667], [2.117, 10.343, 3.369], [5.667, 4.615, 5.252], [6.307, 8.896, 6.664], [3.611, 8.478, 9.605], [4.529, 7.113, 6.128], [7.011, 5.725, 7.487], [9.21, 7.99, 5.305], [8.085, 2.283, 0.69], [1.187, 0.581, 6.098], [3.466, 2.91, 5.744], [9.818, 7.533, 0.601], [8.283, 0.6, 5.453], [0.172, 4.371, 6.699], [9.661, 9.772, 9.524], [7.783, 5.766, 0.628], [8.689, 7.056, 2.864], [0.352, 9.28, 4.987], [1.407, 3.513, 10.957], [4.523, 0.539, 3.187], [0.458, 4.475, 4.049], [7.433, 3.856, 3.534], [5.624, 5.678, 2.81], [1.374, 5.613, 1.56], [2.818, 5.994, 3.815], [7.307, 10.962, 10.929], [7.345, 1.092, 7.92], [10.494, 8.513, 7.352], [2.451, 10.003, 0.469], [5.645, 5.274, 9.819], [5.308, 8.989, 4.207], [9.148, 6.611, 9.231], [10.57, 1.338, 7.929], [0.703, 1.846, 3.326], [4.987, 3.096, 3.162], [9.652, 2.759, 4.16]], "Si": [[5.68, 7.991, 5.412], [10.968, 3.2, 3.245], [7.485, 1.612, 6.402], [0.859, 9.35, 3.398], [10.754, 8.105, 5.8], [6.576, 4.453, 6.63], [6.609, 9.378, 10.951], [10.28, 6.915, 10.287], [9.695, 2.525, 0.47], [8.308, 7.125, 1.272], [8.448, 6.807, 4.43], [4.218, 4.557, 9.639], [5.879, 4.372, 3.607], [2.264, 6.659, 2.523], [4.724, 2.396, 6.536], [3.01, 3.221, 0.22], [3.634, 9.783, 10.557], [4.563, 1.837, 2.216], [0.492, 4.588, 0.712], [10.95, 9.199, 8.785], [7.193, 0.976, 1.081], [8.52, 3.803, 4.717], [3.457, 1.445, 8.99], [10.91, 5.181, 5.397], [0.85, 0.608, 7.648]]}}, "run_times": ["melt and quench on the learned potential PET-MAD-S 1.6 (with VASP's single points, to correct its pressure), 6 runs (97 to 102 atoms): 5,430 to 7,553 s each on 4 vCPUs (AMD EPYC).", "r²SCAN+rVV10 relaxation in VASP, 6 runs (97 to 102 atoms): 264 to 732 s each on 16 vCPUs (AMD EPYC, Intel Xeon).", "r²SCAN response to a field in VASP, 4 runs (97 to 102 atoms): 1,170 to 1,928 s each on 16 vCPUs (AMD EPYC, Intel Xeon).", "r²SCAN+rVV10 force constants in VASP, 4 runs (97 to 102 atoms): 440 to 842 s each on 16 vCPUs (AMD EPYC, Intel Xeon).", "r²SCAN+rVV10 elastic constants in VASP, 6 runs (97 to 102 atoms): 867 to 1,200 s each on 16 vCPUs (AMD EPYC, Intel Xeon).", "HSE06 levels in VASP, 4 runs (97 to 102 atoms): 160 to 276 s each on 16 vCPUs (AMD EPYC, Intel Xeon).", "r²SCAN optical spectrum in VASP, 4 runs (97 to 102 atoms): 776 to 939 s each on 16 vCPUs (AMD EPYC)."]}